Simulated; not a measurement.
{"formula": "Mn2Co", "space_group": "Imma", "property": "magnetic moments under pressure", "method": {"name": "r²SCAN, from cells of slightly less and more volume with the shape and atoms relaxed, at 0 K", "program": "dft", "known_error": "In our tests of r²SCAN on three strongly magnetic metals, the net moment's fall with pressure was within 12% of the measured one in two of them, but three times too small in YFe₂, and in 29 crystals whose d ln m/d ln V was 1 or more, another meta-GGA found no magnetic order in half, and typically differed by a factor of two in the rest."}, "notes": ["r²SCAN can give V, Cr or Mn moments that are too large, or that the real metal lacks, and may then make it far too soft. In one test, on ten metals in which a third or more of the atoms were of those elements and had at least 1 μB, three bulk moduli were 24 to 43% below the measured ones, and the rest within 18%.", "The remaining notes are on the crystal's structure and ground state.", "r²SCAN puts the magnetic metals Cr, Fe and Co too low in energy beside many of their compounds, so one that has been made can seem unstable, most of all where that element is among its competing phases.", "r²SCAN can give a metal moments that are too large, or that the real one lacks, and can choose the wrong order.", "r²SCAN's large moments on Mn made several metals' volumes over 5% too large in our tests."], "caution": "The crystal's structure or ground state is in some doubt; see the notes after the results.", "structure": {"cell": {"a": 3.036, "b": 4.058, "c": 24.491}, "sites": [["Mn", "4e", 0, 0.25, 0.0379], ["Mn", "4e", 0, 0.25, 0.2063], ["Mn", "4e", 0, 0.25, 0.3765], ["Mn", "4e", 0, 0.25, 0.8753], ["Co", "4e", 0, 0.25, 0.5431], ["Co", "4e", 0, 0.25, 0.7103]], "relaxed_in": "r²SCAN", "starting_structure": "a calculated one from the Alexandria database"}, "values": {"log_moment_slope_with_log_volume": 0.68, "hydrostatic_bulk_modulus_GPa": 123}, "ground_state": {"method": "r²SCAN", "program": "dft", "energy_above_hull_meV_per_atom": 120, "magnetic_order": "ferrimagnetic"}, "notes_on_the_results": {"notes": ["With 2% less and more volume (steps of 0.02 in ln V), and the shape and atoms relaxed, in the same magnetic order, the pressure changes by +2.58 and −2.35 GPa, which is a bulk modulus of 123 GPa. Each 1% of volume changes a by 0.41%, b by 0.30% and c by 0.30%.", "The integral of the spin density's size, which is 2.99 μB per atom, changes by −1.38% when squeezed and by +1.33% when stretched, so d ln m/d ln V is 0.68. The net moment changes by −0.012 and +0.016 μB per formula unit.", "The remaining notes are on the crystal's structure and ground state.", "The crystal's relaxation moved far from the starting structure.", "The crystal's relaxation began in space group I4_1/amd with 12 atoms in the primitive cell, and didn't keep that symmetry.", "The crystal lies 120 meV per atom above another structure of this formula, one from our own calculations in space group I4/mmm.", "Against the structure on which the magnetic orders were first compared, the lowest one's relaxation strains the crystal by up to 18.9% and shifts atoms by up to 0.09 Å."]}, "run_times": {"this_property": ["r²SCAN relaxation in a fixed cell, 6 runs (12 atoms, 576 k-points, spin-polarised): from 31 s (2 steps) to 60 s (4 steps) on 16 vCPUs (AMD EPYC), summing to 4.6 min."]}}